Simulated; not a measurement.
{"material": "amorphous Zr₀.₆Be₀.₄O₁.₆ on 4H-SiC", "family": "amorphous insulators on GaN and silicon carbide", "design": {"channel": "4H-SiC", "host": "Zr", "guest": "Be", "share": 0.4, "nitrogen": 0}, "what": "one periodic stack of amorphous Zr₀.₆Be₀.₄O₁.₆ and 4H-SiC(0001), with two interfaces", "formula": "Be16Zr24C120H24O76Si120", "method": "Quenched from the melt with the learned potential PET-MAD, and partly relaxed in r²SCAN with the channel's inner planes held. The barriers use this stack's line-up, HSE06 edges for the channel, and dielectric-dependent PBE0 edges for the vibrating glass. The channel is two mirrored halves, whose backs are capped with hydrogen and face each other across a gap.", "check_against_measurements": {"summary": "Barriers for holes were compared with 18 photoemission values from three groups, mostly of simple oxides on GaN. A change of insulator within one group's values was 0.63 eV off, against 1.03 eV for predicting no change, but among the metal oxides alone it was hardly better than predicting no change. Barriers for electrons failed the same check (1.6 eV off, no better than no change), and oxynitrides, the interface's own dipole and the other properties are unchecked.", "properties": {"barrier for holes": {"bar": "missed, with an error in a change of 0.63 eV, where 0.5 was allowed and predicting no change gives 1.03", "least_change_taken_as_resolved": "0.65 eV"}}, "failed": {"barrier for electrons": "an error in a change of 1.63 eV, against a bar of 0.50 and 1.60 for predicting no change"}}, "known_limit": "Against 12 measured cases on GaN and SiC, ten of this method's conduction edges were within about 0.8 eV, as often high as low. MgO's was about 3 eV too low, and that of an oxide of Al and Ti 1.5 eV too high. So a change in the barrier for electrons between insulators was no better than predicting none.", "caveats": ["By our own rule, a cell is partly crystallised if its cations' strongest Bragg peak is over half a perfect crystal's. Glassy ones have 0.15 to 0.4 of it, and some lie between.", "The hybrid's gaps of these glasses can miss those of real films by about 2 eV either way. Silica's is 9.9 eV against a measured 8.9 (Afanas'ev and Stesmans, 2000), and MgO's barriers on GaN are 2.3 eV for holes and 0.1 for electrons, against a measured 1.2 and 2.8 (Supardan and colleagues, 2019)."], "quench_ps": 13.8, "partly_crystallised": false, "strongest_bragg_peak_of_the_cations": 0.248, "barriers_ev": {"electrons": 0.359, "holes": 2.526}, "r2scan_gap_at_one_k_point_ev": 2.465, "largest_force_left_ev_angstrom": 0.053, "structure_from_learned_potential": {"lattice_angstrom": [[9.228, 5.328, 0.0], [-9.228, 5.328, 0.0], [0.0, 0.0, 43.101]], "sites_fractional": [["Si", 0.9999, 0.5023, 0.6356], ["Si", 0.1697, 0.8365, 0.637], ["Si", 0.0021, 1.0, 0.6365], ["Si", 0.1672, 0.3384, 0.6354], ["Si", 0.3358, 0.6687, 0.6347], ["Si", 0.3331, 0.1722, 0.6354], ["Si", 0.4997, 0.5016, 0.6351], ["Si", 0.6706, 0.8345, 0.635], ["Si", 0.5, 0.9998, 0.6368], ["Si", 0.6666, 0.3338, 0.6358], ["Si", 0.835, 0.6676, 0.6357], ["Si", 0.8336, 0.1663, 0.6384], ["C", 0.1681, 0.6689, 0.6218], ["C", 0.3347, 0.0033, 0.6221], ["C", 0.1652, 0.1688, 0.6214], ["C", 0.3342, 0.5028, 0.6202], ["C", 0.5027, 0.8353, 0.6214], ["C", 0.501, 0.335, 0.6211], ["C", 0.6687, 0.6674, 0.6211], ["C", 0.8363, 0.0015, 0.6219], ["C", 0.6666, 0.1663, 0.6223], ["C", 0.8337, 0.501, 0.6212], ["C", 0.0022, 0.8338, 0.6216], ["C", 0.9983, 0.3348, 0.622], ["Si", 0.1667, 0.667, 0.5776], ["Si", 0.3336, 0.0007, 0.5779], ["Si", 0.166, 0.1668, 0.5776], ["Si", 0.3334, 0.5005, 0.577], ["Si", 0.5006, 0.8338, 0.5774], ["Si", 0.5001, 0.3333, 0.5774], ["Si", 0.6671, 0.6668, 0.5773], ["Si", 0.8341, 0.0006, 0.5778], ["Si", 0.6665, 0.1664, 0.5781], ["Si", 0.8334, 0.5001, 0.5774], ["Si", 0.0005, 0.8335, 0.5777], ["Si", 0.9992, 0.3333, 0.5779], ["C", 0.1667, 0.5, 0.5629], ["C", 0.3333, 0.8333, 0.5629], ["C", 0.1667, 1.0, 0.5629], ["C", 0.3333, 0.3333, 0.5629], ["C", 0.5, 0.6667, 0.5629], ["C", 0.5, 0.1667, 0.5629], ["C", 0.6667, 0.5, 0.5629], ["C", 0.8333, 0.8333, 0.5629], ["C", 0.6667, 1.0, 0.5629], ["C", 0.8333, 0.3333, 0.5629], ["C", 0.0, 0.6667, 0.5629], ["C", 0.0, 0.1667, 0.5629], ["Si", 0.1667, 0.5, 0.519], ["Si", 0.3333, 0.8333, 0.519], ["Si", 0.1667, 1.0, 0.519], ["Si", 0.3333, 0.3333, 0.519], ["Si", 0.5, 0.6667, 0.519], ["Si", 0.5, 0.1667, 0.519], ["Si", 0.6667, 0.5, 0.519], ["Si", 0.8333, 0.8333, 0.519], ["Si", 0.6667, 1.0, 0.519], ["Si", 0.8333, 0.3333, 0.519], ["Si", 0.0, 0.6667, 0.519], ["Si", 0.0, 0.1667, 0.519], ["C", 0.1667, 0.6667, 0.5043], ["C", 0.3333, 0.0, 0.5043], ["C", 0.1667, 0.1667, 0.5043], ["C", 0.3333, 0.5, 0.5043], ["C", 0.5, 0.8333, 0.5043], ["C", 0.5, 0.3333, 0.5043], ["C", 0.6667, 0.6667, 0.5043], ["C", 0.8333, 0.0, 0.5043], ["C", 0.6667, 0.1667, 0.5043], ["C", 0.8333, 0.5, 0.5043], ["C", 0.0, 0.8333, 0.5043], ["C", 0.0, 0.3333, 0.5043], ["Si", 0.1667, 0.6667, 0.4605], ["Si", 0.3333, 0.0, 0.4605], ["Si", 0.1667, 0.1667, 0.4605], ["Si", 0.3333, 0.5, 0.4605], ["Si", 0.5, 0.8333, 0.4605], ["Si", 0.5, 0.3333, 0.4605], ["Si", 0.6667, 0.6667, 0.4605], ["Si", 0.8333, 0.0, 0.4605], ["Si", 0.6667, 0.1667, 0.4605], ["Si", 0.8333, 0.5, 0.4605], ["Si", 0.0, 0.8333, 0.4605], ["Si", 0.0, 0.3333, 0.4605], ["C", 1.0, 0.5, 0.4461], ["C", 0.1667, 0.8333, 0.4461], ["C", 0.0, 0.0, 0.4461], ["C", 0.1667, 0.3333, 0.4461], ["C", 0.3333, 0.6667, 0.4461], ["C", 0.3333, 0.1667, 0.4461], ["C", 0.5, 0.5, 0.4461], ["C", 0.6667, 0.8333, 0.4461], ["C", 0.5, 1.0, 0.4461], ["C", 0.6667, 0.3333, 0.4461], ["C", 0.8333, 0.6667, 0.4461], ["C", 0.8333, 0.1667, 0.4461], ["Si", 1.0, 0.5, 0.4021], ["Si", 0.1667, 0.8333, 0.4021], ["Si", 0.0, 0.0, 0.4021], ["Si", 0.1667, 0.3333, 0.4021], ["Si", 0.3333, 0.6667, 0.4021], ["Si", 0.3333, 0.1667, 0.4021], ["Si", 0.5, 0.5, 0.4021], ["Si", 0.6667, 0.8333, 0.4021], ["Si", 0.5, 1.0, 0.4021], ["Si", 0.6667, 0.3333, 0.4021], ["Si", 0.8333, 0.6667, 0.4021], ["Si", 0.8333, 0.1667, 0.4021], ["C", 0.1667, 0.6667, 0.3875], ["C", 0.3333, 0.0, 0.3875], ["C", 0.1667, 0.1667, 0.3875], ["C", 0.3333, 0.5, 0.3875], ["C", 0.5, 0.8333, 0.3875], ["C", 0.5, 0.3333, 0.3875], ["C", 0.6667, 0.6667, 0.3875], ["C", 0.8333, 0.0, 0.3875], ["C", 0.6667, 0.1667, 0.3875], ["C", 0.8333, 0.5, 0.3875], ["C", 0.0, 0.8333, 0.3875], ["C", 0.0, 0.3333, 0.3875], ["H", 0.1667, 0.6667, 0.3627], ["H", 0.3333, 0.0, 0.3627], ["H", 0.1667, 0.1667, 0.3627], ["H", 0.3333, 0.5, 0.3627], ["H", 0.5, 0.8333, 0.3627], ["H", 0.5, 0.3333, 0.3627], ["H", 0.6667, 0.6667, 0.3627], ["H", 0.8333, 0.0, 0.3627], ["H", 0.6667, 0.1667, 0.3627], ["H", 0.8333, 0.5, 0.3627], ["H", 0.0, 0.8333, 0.3627], ["H", 0.0, 0.3333, 0.3627], ["Si", 0.0027, 0.5022, 0.0011], ["Si", 0.1681, 0.8385, 0.0019], ["Si", 1.0, 0.0051, 0.9991], ["Si", 0.1696, 0.3356, 0.9988], ["Si", 0.3301, 0.6697, 0.9989], ["Si", 0.3328, 0.1692, 0.9999], ["Si", 0.4996, 0.5081, 0.9999], ["Si", 0.6713, 0.8369, 0.9999], ["Si", 0.502, 0.0034, 0.9995], ["Si", 0.6636, 0.3308, 0.9974], ["Si", 0.8327, 0.6673, 0.9981], ["Si", 0.8319, 0.1639, 0.9989], ["C", 0.1672, 0.6695, 0.0154], ["C", 0.3358, 0.0043, 0.0152], ["C", 0.1669, 0.1685, 0.0143], ["C", 0.332, 0.5039, 0.0141], ["C", 0.5006, 0.834, 0.0129], ["C", 0.5003, 0.3383, 0.0132], ["C", 0.6689, 0.6694, 0.0146], ["C", 0.8339, 0.001, 0.0153], ["C", 0.668, 0.169, 0.0142], ["C", 0.8321, 0.5001, 0.0127], ["C", 0.9976, 0.8354, 0.0135], ["C", 0.0006, 0.3332, 0.0135], ["Si", 0.1672, 0.667, 0.0588], ["Si", 0.3342, 0.0012, 0.0585], ["Si", 0.1665, 0.1669, 0.0582], ["Si", 0.3329, 0.5007, 0.0581], ["Si", 0.5001, 0.8334, 0.0578], ["Si", 0.5003, 0.3342, 0.0577], ["Si", 0.6675, 0.6672, 0.0583], ["Si", 0.8333, 0.0001, 0.0585], ["Si", 0.667, 0.1673, 0.0579], ["Si", 0.8325, 0.4998, 0.0576], ["Si", 0.9988, 0.8336, 0.058], ["Si", 0.9999, 0.3328, 0.0579], ["C", 0.1667, 0.5, 0.0729], ["C", 0.3333, 0.8333, 0.0729], ["C", 0.1667, 1.0, 0.0729], ["C", 0.3333, 0.3333, 0.0729], ["C", 0.5, 0.6667, 0.0729], ["C", 0.5, 0.1667, 0.0729], ["C", 0.6667, 0.5, 0.0729], ["C", 0.8333, 0.8333, 0.0729], ["C", 0.6667, 1.0, 0.0729], ["C", 0.8333, 0.3333, 0.0729], ["C", 0.0, 0.6667, 0.0729], ["C", 0.0, 0.1667, 0.0729], ["Si", 0.1667, 0.5, 0.1168], ["Si", 0.3333, 0.8333, 0.1168], ["Si", 0.1667, 1.0, 0.1168], ["Si", 0.3333, 0.3333, 0.1168], ["Si", 0.5, 0.6667, 0.1168], ["Si", 0.5, 0.1667, 0.1168], ["Si", 0.6667, 0.5, 0.1168], ["Si", 0.8333, 0.8333, 0.1168], ["Si", 0.6667, 1.0, 0.1168], ["Si", 0.8333, 0.3333, 0.1168], ["Si", 0.0, 0.6667, 0.1168], ["Si", 0.0, 0.1667, 0.1168], ["C", 0.1667, 0.6667, 0.1315], ["C", 0.3333, 0.0, 0.1315], ["C", 0.1667, 0.1667, 0.1315], ["C", 0.3333, 0.5, 0.1315], ["C", 0.5, 0.8333, 0.1315], ["C", 0.5, 0.3333, 0.1315], ["C", 0.6667, 0.6667, 0.1315], ["C", 0.8333, 0.0, 0.1315], ["C", 0.6667, 0.1667, 0.1315], ["C", 0.8333, 0.5, 0.1315], ["C", 0.0, 0.8333, 0.1315], ["C", 0.0, 0.3333, 0.1315], ["Si", 0.1667, 0.6667, 0.1753], ["Si", 0.3333, 0.0, 0.1753], ["Si", 0.1667, 0.1667, 0.1753], ["Si", 0.3333, 0.5, 0.1753], ["Si", 0.5, 0.8333, 0.1753], ["Si", 0.5, 0.3333, 0.1753], ["Si", 0.6667, 0.6667, 0.1753], ["Si", 0.8333, 0.0, 0.1753], ["Si", 0.6667, 0.1667, 0.1753], ["Si", 0.8333, 0.5, 0.1753], ["Si", 0.0, 0.8333, 0.1753], ["Si", 0.0, 0.3333, 0.1753], ["C", 1.0, 0.5, 0.1897], ["C", 0.1667, 0.8333, 0.1897], ["C", 0.0, 0.0, 0.1897], ["C", 0.1667, 0.3333, 0.1897], ["C", 0.3333, 0.6667, 0.1897], ["C", 0.3333, 0.1667, 0.1897], ["C", 0.5, 0.5, 0.1897], ["C", 0.6667, 0.8333, 0.1897], ["C", 0.5, 1.0, 0.1897], ["C", 0.6667, 0.3333, 0.1897], ["C", 0.8333, 0.6667, 0.1897], ["C", 0.8333, 0.1667, 0.1897], ["Si", 1.0, 0.5, 0.2337], ["Si", 0.1667, 0.8333, 0.2337], ["Si", 0.0, 0.0, 0.2337], ["Si", 0.1667, 0.3333, 0.2337], ["Si", 0.3333, 0.6667, 0.2337], ["Si", 0.3333, 0.1667, 0.2337], ["Si", 0.5, 0.5, 0.2337], ["Si", 0.6667, 0.8333, 0.2337], ["Si", 0.5, 1.0, 0.2337], ["Si", 0.6667, 0.3333, 0.2337], ["Si", 0.8333, 0.6667, 0.2337], ["Si", 0.8333, 0.1667, 0.2337], ["C", 0.1667, 0.6667, 0.2483], ["C", 0.3333, 0.0, 0.2483], ["C", 0.1667, 0.1667, 0.2483], ["C", 0.3333, 0.5, 0.2483], ["C", 0.5, 0.8333, 0.2483], ["C", 0.5, 0.3333, 0.2483], ["C", 0.6667, 0.6667, 0.2483], ["C", 0.8333, 0.0, 0.2483], ["C", 0.6667, 0.1667, 0.2483], ["C", 0.8333, 0.5, 0.2483], ["C", 0.0, 0.8333, 0.2483], ["C", 0.0, 0.3333, 0.2483], ["H", 0.1667, 0.6667, 0.2731], ["H", 0.3333, 0.0, 0.2731], ["H", 0.1667, 0.1667, 0.2731], ["H", 0.3333, 0.5, 0.2731], ["H", 0.5, 0.8333, 0.2731], ["H", 0.5, 0.3333, 0.2731], ["H", 0.6667, 0.6667, 0.2731], ["H", 0.8333, 0.0, 0.2731], ["H", 0.6667, 0.1667, 0.2731], ["H", 0.8333, 0.5, 0.2731], ["H", 0.0, 0.8333, 0.2731], ["H", 0.0, 0.3333, 0.2731], ["O", 0.084, 0.225, 0.8767], ["O", 0.9522, 0.7371, 0.8201], ["O", 0.5616, 0.955, 0.7831], ["Zr", 0.6518, 0.1098, 0.8208], ["Be", 0.9402, 0.4097, 0.9353], ["Zr", 0.4699, 0.1446, 0.9348], ["O", 0.0617, 0.2357, 0.776], ["O", 0.4069, 0.5842, 0.7275], ["Zr", 0.3313, 0.3781, 0.7039], ["O", 0.3393, 0.6776, 0.6734], ["O", 0.8031, 0.1848, 0.7839], ["O", 0.0798, 0.0654, 0.838], ["Be", 0.3591, 0.4577, 0.8608], ["Be", 0.1915, 0.5749, 0.8226], ["O", 0.0375, 0.5425, 0.8402], ["O", 0.3141, 0.6689, 0.9599], ["O", 0.398, 0.0131, 0.8096], ["Zr", 0.574, 0.5808, 0.7569], ["O", 0.8931, 0.0673, 0.7311], ["O", 0.3331, 0.1681, 0.9616], ["O", 0.1952, 0.5669, 0.7835], ["O", 0.2301, 0.6328, 0.8977], ["O", 0.6755, 0.8291, 0.6736], ["O", 0.6926, 0.8372, 0.9611], ["Zr", 0.1744, 0.6033, 0.7081], ["O", 0.4177, 0.0985, 0.7236], ["O", 0.0157, 0.513, 0.963], ["Be", 0.8217, 0.9982, 0.9469], ["Be", 0.8036, 0.142, 0.7105], ["Be", 0.9335, 0.6038, 0.8404], ["O", 0.6768, 0.3449, 0.6738], ["O", 0.0046, 0.9821, 0.6749], ["O", 0.5563, 0.2582, 0.7735], ["Zr", 0.1463, 0.7007, 0.9323], ["O", 0.1863, 0.3378, 0.961], ["O", 0.8291, 0.1408, 0.9617], ["Zr", 0.8488, 0.8302, 0.7057], ["Zr", 0.75, 0.9619, 0.7705], ["Be", 0.6711, 0.6772, 0.9501], ["O", 0.0131, 0.6, 0.7328], ["O", 0.271, 0.1382, 0.7917], ["O", 0.9918, 0.0204, 0.961], ["Zr", 0.1642, 0.9432, 0.82], ["Zr", 0.348, 0.8126, 0.7844], ["Be", 0.2703, 0.5054, 0.7598], ["O", 0.3317, 0.9302, 0.911], ["O", 0.7944, 0.5584, 0.8627], ["O", 0.8566, 0.4764, 0.7821], ["O", 0.8123, 0.663, 0.9591], ["O", 0.2218, 0.4503, 0.8391], ["O", 0.3199, 0.7383, 0.8291], ["O", 0.8328, 0.1599, 0.6752], ["O", 0.6691, 0.7938, 0.7328], ["Zr", 0.728, 0.7328, 0.8213], ["Zr", 0.4016, 0.5952, 0.9248], ["O", 0.3341, 0.7809, 0.7325], ["O", 0.634, 0.0213, 0.7221], ["Zr", 0.8846, 0.0456, 0.8632], ["O", 0.3471, 0.2976, 0.8489], ["O", 0.3573, 0.439, 0.777], ["O", 0.666, 0.5378, 0.7957], ["O", 0.8355, 0.6668, 0.6745], ["Zr", 0.9547, 0.3694, 0.7644], ["Zr", 0.0893, 0.1875, 0.9264], ["O", 0.1797, 0.3585, 0.6727], ["Be", 0.4204, 0.1469, 0.7912], ["Zr", 0.2093, 0.0143, 0.7052], ["Zr", 0.0461, 0.4003, 0.8729], ["Be", 0.4948, 0.2493, 0.7411], ["O", 0.5804, 0.727, 0.7895], ["O", 0.778, 0.8136, 0.8663], ["O", 0.6458, 0.6408, 0.9132], ["O", 0.0269, 0.8683, 0.7293], ["Zr", 0.819, 0.4806, 0.7046], ["Zr", 0.5163, 0.8099, 0.7056], ["O", 0.8334, 0.3104, 0.7247], ["O", 0.3217, 0.1825, 0.6734], ["O", 0.7744, 0.6192, 0.733], ["O", 0.9333, 0.5226, 0.9122], ["Be", 0.1969, 0.9489, 0.8952], ["O", 0.8564, 0.8349, 0.7789], ["O", 0.1617, 0.8254, 0.7801], ["O", 0.5507, 0.2767, 0.896], ["O", 0.5058, 0.7542, 0.8928], ["O", 0.1674, 0.838, 0.9646], ["O", 0.0464, 0.8045, 0.907], ["O", 0.5027, 0.0117, 0.9619], ["O", 0.0042, 0.3321, 0.9173], ["Be", 0.053, 0.1627, 0.743], ["O", 0.1793, 0.8473, 0.6752], ["O", 0.5746, 0.9973, 0.8592], ["O", 0.319, 0.4332, 0.8973], ["O", 0.1431, 0.4287, 0.7326], ["O", 0.0002, 0.5179, 0.6746], ["Be", 0.6833, 0.3926, 0.793], ["O", 0.51, 0.5488, 0.9623], ["Zr", 0.3826, 0.8384, 0.8725], ["Zr", 0.8456, 0.6498, 0.907], ["Be", 0.1997, 0.1739, 0.8683], ["O", 0.7743, 0.9658, 0.8195], ["O", 0.2046, 0.1017, 0.9], ["Be", 0.5249, 0.0623, 0.7071], ["O", 0.494, 0.9827, 0.675], ["O", 0.4882, 0.4974, 0.6724], ["O", 0.5395, 0.5723, 0.8544], ["O", 0.2239, 0.9091, 0.86], ["O", 0.6459, 0.3106, 0.9597], ["O", 0.5058, 0.3881, 0.7287], ["O", 0.8767, 0.03, 0.9109], ["Be", 0.6206, 0.7082, 0.8817], ["Zr", 0.5755, 0.3868, 0.8595], ["O", 0.1879, 0.1795, 0.7256], ["Zr", 0.9431, 0.7013, 0.7689], ["Zr", 0.2221, 0.2871, 0.8062], ["O", 0.8623, 0.2237, 0.8523], ["O", 0.6452, 0.3012, 0.827]]}, "structure_after_r2scan": {"lattice_angstrom": [[9.228, 5.328, 0.0], [-9.228, 5.328, 0.0], [0.0, 0.0, 43.101]], "sites_fractional": [["Si", 0.9998, 0.5006, 0.6355], ["Si", 0.1686, 0.8352, 0.6364], ["Si", 0.0001, 0.9974, 0.6368], ["Si", 0.1667, 0.3391, 0.6361], ["Si", 0.3353, 0.6674, 0.6348], ["Si", 0.3323, 0.1699, 0.6355], ["Si", 0.4993, 0.4995, 0.6352], ["Si", 0.6694, 0.8325, 0.6352], ["Si", 0.4991, 0.9978, 0.6366], ["Si", 0.666, 0.3316, 0.6359], ["Si", 0.8341, 0.6655, 0.6355], ["Si", 0.8325, 0.1641, 0.6384], ["C", 0.1676, 0.6675, 0.6218], ["C", 0.3343, 0.0022, 0.6219], ["C", 0.1642, 0.1681, 0.6222], ["C", 0.334, 0.5015, 0.6205], ["C", 0.502, 0.8336, 0.6214], ["C", 0.5005, 0.3331, 0.6213], ["C", 0.6677, 0.6657, 0.6213], ["C", 0.8351, 0.9998, 0.6221], ["C", 0.6661, 0.1647, 0.6224], ["C", 0.8332, 0.4993, 0.6214], ["C", 0.0009, 0.8323, 0.6215], ["C", 0.9978, 0.333, 0.6222], ["Si", 0.1666, 0.6667, 0.5776], ["Si", 0.3337, 0.0007, 0.5778], ["Si", 0.1656, 0.1668, 0.5778], ["Si", 0.3333, 0.5002, 0.5772], ["Si", 0.5006, 0.8335, 0.5774], ["Si", 0.5, 0.3329, 0.5775], ["Si", 0.6669, 0.6664, 0.5774], ["Si", 0.8339, 0.0002, 0.5779], ["Si", 0.6665, 0.1661, 0.5781], ["Si", 0.8333, 0.4998, 0.5774], ["Si", 0.0001, 0.8331, 0.5776], ["Si", 0.9992, 0.3329, 0.5779], ["C", 0.1667, 0.5, 0.5629], ["C", 0.3333, 0.8333, 0.5629], ["C", 0.1667, 1.0, 0.5629], ["C", 0.3333, 0.3333, 0.5629], ["C", 0.5, 0.6667, 0.5629], ["C", 0.5, 0.1667, 0.5629], ["C", 0.6667, 0.5, 0.5629], ["C", 0.8333, 0.8333, 0.5629], ["C", 0.6667, 1.0, 0.5629], ["C", 0.8333, 0.3333, 0.5629], ["C", 0.0, 0.6667, 0.5629], ["C", 0.0, 0.1667, 0.5629], ["Si", 0.1667, 0.5, 0.519], ["Si", 0.3333, 0.8333, 0.519], ["Si", 0.1667, 1.0, 0.519], ["Si", 0.3333, 0.3333, 0.519], ["Si", 0.5, 0.6667, 0.519], ["Si", 0.5, 0.1667, 0.519], ["Si", 0.6667, 0.5, 0.519], ["Si", 0.8333, 0.8333, 0.519], ["Si", 0.6667, 1.0, 0.519], ["Si", 0.8333, 0.3333, 0.519], ["Si", 0.0, 0.6667, 0.519], ["Si", 0.0, 0.1667, 0.519], ["C", 0.1667, 0.6667, 0.5043], ["C", 0.3333, 0.0, 0.5043], ["C", 0.1667, 0.1667, 0.5043], ["C", 0.3333, 0.5, 0.5043], ["C", 0.5, 0.8333, 0.5043], ["C", 0.5, 0.3333, 0.5043], ["C", 0.6667, 0.6667, 0.5043], ["C", 0.8333, 0.0, 0.5043], ["C", 0.6667, 0.1667, 0.5043], ["C", 0.8333, 0.5, 0.5043], ["C", 0.0, 0.8333, 0.5043], ["C", 0.0, 0.3333, 0.5043], ["Si", 0.1667, 0.6667, 0.4605], ["Si", 0.3333, 0.0, 0.4605], ["Si", 0.1667, 0.1667, 0.4605], ["Si", 0.3333, 0.5, 0.4605], ["Si", 0.5, 0.8333, 0.4605], ["Si", 0.5, 0.3333, 0.4605], ["Si", 0.6667, 0.6667, 0.4605], ["Si", 0.8333, 0.0, 0.4605], ["Si", 0.6667, 0.1667, 0.4605], ["Si", 0.8333, 0.5, 0.4605], ["Si", 0.0, 0.8333, 0.4605], ["Si", 0.0, 0.3333, 0.4605], ["C", 1.0, 0.5, 0.4461], ["C", 0.1667, 0.8333, 0.4461], ["C", 0.0, 0.0, 0.4461], ["C", 0.1667, 0.3333, 0.4461], ["C", 0.3333, 0.6667, 0.4461], ["C", 0.3333, 0.1667, 0.4461], ["C", 0.5, 0.5, 0.4461], ["C", 0.6667, 0.8333, 0.4461], ["C", 0.5, 1.0, 0.4461], ["C", 0.6667, 0.3333, 0.4461], ["C", 0.8333, 0.6667, 0.4461], ["C", 0.8333, 0.1667, 0.4461], ["Si", 1.0, 0.5, 0.4021], ["Si", 0.1667, 0.8333, 0.4021], ["Si", 0.0, 0.0, 0.4021], ["Si", 0.1667, 0.3333, 0.4021], ["Si", 0.3333, 0.6667, 0.4021], ["Si", 0.3333, 0.1667, 0.4021], ["Si", 0.5, 0.5, 0.4021], ["Si", 0.6667, 0.8333, 0.4021], ["Si", 0.5, 1.0, 0.4021], ["Si", 0.6667, 0.3333, 0.4021], ["Si", 0.8333, 0.6667, 0.4021], ["Si", 0.8333, 0.1667, 0.4021], ["C", 0.1667, 0.6667, 0.3875], ["C", 0.3333, 0.0, 0.3875], ["C", 0.1667, 0.1667, 0.3875], ["C", 0.3333, 0.5, 0.3875], ["C", 0.5, 0.8333, 0.3875], ["C", 0.5, 0.3333, 0.3875], ["C", 0.6667, 0.6667, 0.3875], ["C", 0.8333, 0.0, 0.3875], ["C", 0.6667, 0.1667, 0.3875], ["C", 0.8333, 0.5, 0.3875], ["C", 0.0, 0.8333, 0.3875], ["C", 0.0, 0.3333, 0.3875], ["H", 0.1667, 0.6667, 0.3627], ["H", 0.3333, 0.0, 0.3627], ["H", 0.1667, 0.1667, 0.3627], ["H", 0.3333, 0.5, 0.3627], ["H", 0.5, 0.8333, 0.3627], ["H", 0.5, 0.3333, 0.3627], ["H", 0.6667, 0.6667, 0.3627], ["H", 0.8333, 0.0, 0.3627], ["H", 0.6667, 0.1667, 0.3627], ["H", 0.8333, 0.5, 0.3627], ["H", 0.0, 0.8333, 0.3627], ["H", 0.0, 0.3333, 0.3627], ["Si", 0.0018, 0.4991, 0.0011], ["Si", 0.1667, 0.8353, 0.0017], ["Si", 0.9999, 0.0037, 0.9997], ["Si", 0.1696, 0.3338, 0.9991], ["Si", 0.33, 0.6675, 0.9992], ["Si", 0.3315, 0.1666, 0.0002], ["Si", 0.4993, 0.5057, 0.0005], ["Si", 0.671, 0.8349, 1.0], ["Si", 0.5009, 0.0011, 0.9998], ["Si", 0.6617, 0.3283, 0.9979], ["Si", 0.8327, 0.6653, 0.9983], ["Si", 0.8306, 0.1618, 0.9991], ["C", 0.1663, 0.6672, 0.0153], ["C", 0.3344, 0.0016, 0.0151], ["C", 0.1667, 0.1672, 0.0145], ["C", 0.3318, 0.5021, 0.0142], ["C", 0.5005, 0.8325, 0.0129], ["C", 0.499, 0.3361, 0.0134], ["C", 0.6688, 0.6676, 0.0147], ["C", 0.8334, 0.9995, 0.0154], ["C", 0.667, 0.167, 0.0144], ["C", 0.8316, 0.4979, 0.0126], ["C", 0.9976, 0.834, 0.0135], ["C", 0.0001, 0.331, 0.0136], ["Si", 0.167, 0.6666, 0.0587], ["Si", 0.3338, 0.0006, 0.0585], ["Si", 0.1665, 0.1666, 0.0583], ["Si", 0.3327, 0.5003, 0.0582], ["Si", 0.5001, 0.833, 0.0578], ["Si", 0.5, 0.3338, 0.0578], ["Si", 0.6676, 0.667, 0.0584], ["Si", 0.8332, 0.9997, 0.0585], ["Si", 0.6669, 0.1669, 0.058], ["Si", 0.8324, 0.4993, 0.0576], ["Si", 0.9987, 0.8333, 0.058], ["Si", 0.9999, 0.3323, 0.0579], ["C", 0.1667, 0.5, 0.0729], ["C", 0.3333, 0.8333, 0.0729], ["C", 0.1667, 1.0, 0.0729], ["C", 0.3333, 0.3333, 0.0729], ["C", 0.5, 0.6667, 0.0729], ["C", 0.5, 0.1667, 0.0729], ["C", 0.6667, 0.5, 0.0729], ["C", 0.8333, 0.8333, 0.0729], ["C", 0.6667, 1.0, 0.0729], ["C", 0.8333, 0.3333, 0.0729], ["C", 0.0, 0.6667, 0.0729], ["C", 0.0, 0.1667, 0.0729], ["Si", 0.1667, 0.5, 0.1168], ["Si", 0.3333, 0.8333, 0.1168], ["Si", 0.1667, 1.0, 0.1168], ["Si", 0.3333, 0.3333, 0.1168], ["Si", 0.5, 0.6667, 0.1168], ["Si", 0.5, 0.1667, 0.1168], ["Si", 0.6667, 0.5, 0.1168], ["Si", 0.8333, 0.8333, 0.1168], ["Si", 0.6667, 1.0, 0.1168], ["Si", 0.8333, 0.3333, 0.1168], ["Si", 0.0, 0.6667, 0.1168], ["Si", 0.0, 0.1667, 0.1168], ["C", 0.1667, 0.6667, 0.1315], ["C", 0.3333, 0.0, 0.1315], ["C", 0.1667, 0.1667, 0.1315], ["C", 0.3333, 0.5, 0.1315], ["C", 0.5, 0.8333, 0.1315], ["C", 0.5, 0.3333, 0.1315], ["C", 0.6667, 0.6667, 0.1315], ["C", 0.8333, 0.0, 0.1315], ["C", 0.6667, 0.1667, 0.1315], ["C", 0.8333, 0.5, 0.1315], ["C", 0.0, 0.8333, 0.1315], ["C", 0.0, 0.3333, 0.1315], ["Si", 0.1667, 0.6667, 0.1753], ["Si", 0.3333, 0.0, 0.1753], ["Si", 0.1667, 0.1667, 0.1753], ["Si", 0.3333, 0.5, 0.1753], ["Si", 0.5, 0.8333, 0.1753], ["Si", 0.5, 0.3333, 0.1753], ["Si", 0.6667, 0.6667, 0.1753], ["Si", 0.8333, 0.0, 0.1753], ["Si", 0.6667, 0.1667, 0.1753], ["Si", 0.8333, 0.5, 0.1753], ["Si", 0.0, 0.8333, 0.1753], ["Si", 0.0, 0.3333, 0.1753], ["C", 1.0, 0.5, 0.1897], ["C", 0.1667, 0.8333, 0.1897], ["C", 0.0, 0.0, 0.1897], ["C", 0.1667, 0.3333, 0.1897], ["C", 0.3333, 0.6667, 0.1897], ["C", 0.3333, 0.1667, 0.1897], ["C", 0.5, 0.5, 0.1897], ["C", 0.6667, 0.8333, 0.1897], ["C", 0.5, 1.0, 0.1897], ["C", 0.6667, 0.3333, 0.1897], ["C", 0.8333, 0.6667, 0.1897], ["C", 0.8333, 0.1667, 0.1897], ["Si", 1.0, 0.5, 0.2337], ["Si", 0.1667, 0.8333, 0.2337], ["Si", 0.0, 0.0, 0.2337], ["Si", 0.1667, 0.3333, 0.2337], ["Si", 0.3333, 0.6667, 0.2337], ["Si", 0.3333, 0.1667, 0.2337], ["Si", 0.5, 0.5, 0.2337], ["Si", 0.6667, 0.8333, 0.2337], ["Si", 0.5, 1.0, 0.2337], ["Si", 0.6667, 0.3333, 0.2337], ["Si", 0.8333, 0.6667, 0.2337], ["Si", 0.8333, 0.1667, 0.2337], ["C", 0.1667, 0.6667, 0.2483], ["C", 0.3333, 0.0, 0.2483], ["C", 0.1667, 0.1667, 0.2483], ["C", 0.3333, 0.5, 0.2483], ["C", 0.5, 0.8333, 0.2483], ["C", 0.5, 0.3333, 0.2483], ["C", 0.6667, 0.6667, 0.2483], ["C", 0.8333, 0.0, 0.2483], ["C", 0.6667, 0.1667, 0.2483], ["C", 0.8333, 0.5, 0.2483], ["C", 0.0, 0.8333, 0.2483], ["C", 0.0, 0.3333, 0.2483], ["H", 0.1667, 0.6667, 0.2731], ["H", 0.3333, 0.0, 0.2731], ["H", 0.1667, 0.1667, 0.2731], ["H", 0.3333, 0.5, 0.2731], ["H", 0.5, 0.8333, 0.2731], ["H", 0.5, 0.3333, 0.2731], ["H", 0.6667, 0.6667, 0.2731], ["H", 0.8333, 0.0, 0.2731], ["H", 0.6667, 0.1667, 0.2731], ["H", 0.8333, 0.5, 0.2731], ["H", 0.0, 0.8333, 0.2731], ["H", 0.0, 0.3333, 0.2731], ["O", 0.0835, 0.2106, 0.8768], ["O", 0.9505, 0.722, 0.8198], ["O", 0.5602, 0.934, 0.7832], ["Zr", 0.6452, 0.0897, 0.8211], ["Be", 0.9407, 0.4008, 0.9352], ["Zr", 0.468, 0.14, 0.9354], ["O", 0.056, 0.2154, 0.7774], ["O", 0.3922, 0.5623, 0.7281], ["Zr", 0.3328, 0.3622, 0.7027], ["O", 0.3393, 0.6742, 0.6736], ["O", 0.7995, 0.1695, 0.785], ["O", 0.0797, 0.0488, 0.8388], ["Be", 0.3567, 0.4411, 0.8617], ["Be", 0.1912, 0.5598, 0.8227], ["O", 0.0353, 0.5267, 0.8401], ["O", 0.314, 0.6636, 0.9601], ["O", 0.3991, 0.9979, 0.8093], ["Zr", 0.5685, 0.5661, 0.7577], ["O", 0.889, 0.0586, 0.7316], ["O", 0.3293, 0.1625, 0.9618], ["O", 0.1949, 0.5512, 0.7838], ["O", 0.226, 0.6205, 0.8979], ["O", 0.6734, 0.8243, 0.6738], ["O", 0.6952, 0.8345, 0.9613], ["Zr", 0.1736, 0.5748, 0.7079], ["O", 0.4132, 0.0876, 0.7236], ["O", 0.0162, 0.5057, 0.963], ["Be", 0.824, 0.9968, 0.9475], ["Be", 0.7987, 0.1338, 0.7104], ["Be", 0.9299, 0.5868, 0.8396], ["O", 0.6756, 0.3402, 0.674], ["O", 0.9997, 0.9762, 0.6753], ["O", 0.5544, 0.2429, 0.7735], ["Zr", 0.1445, 0.692, 0.9326], ["O", 0.1897, 0.3363, 0.9611], ["O", 0.8262, 0.1382, 0.9619], ["Zr", 0.8436, 0.8204, 0.7054], ["Zr", 0.7524, 0.9486, 0.7716], ["Be", 0.6722, 0.6738, 0.9504], ["O", 0.015, 0.5833, 0.7328], ["O", 0.2716, 0.1241, 0.7927], ["O", 0.9934, 0.0217, 0.9616], ["Zr", 0.1633, 0.9279, 0.8202], ["Zr", 0.3449, 0.7944, 0.7841], ["Be", 0.2653, 0.4844, 0.76], ["O", 0.3284, 0.9151, 0.9111], ["O", 0.7922, 0.5452, 0.8619], ["O", 0.8551, 0.4644, 0.7828], ["O", 0.8125, 0.6596, 0.9593], ["O", 0.2211, 0.4368, 0.8397], ["O", 0.3158, 0.7238, 0.8291], ["O", 0.8312, 0.1562, 0.6753], ["O", 0.6619, 0.7799, 0.7331], ["Zr", 0.7273, 0.7157, 0.8219], ["Zr", 0.3977, 0.5811, 0.926], ["O", 0.3293, 0.7622, 0.7324], ["O", 0.6292, 0.0131, 0.7215], ["Zr", 0.8834, 0.0307, 0.8642], ["O", 0.3444, 0.2833, 0.8497], ["O", 0.3544, 0.4233, 0.7781], ["O", 0.66, 0.5189, 0.7961], ["O", 0.8341, 0.6618, 0.6745], ["Zr", 0.9477, 0.3536, 0.765], ["Zr", 0.0963, 0.1831, 0.9267], ["O", 0.18, 0.3661, 0.674], ["Be", 0.4197, 0.1314, 0.7912], ["Zr", 0.2037, 0.0022, 0.7052], ["Zr", 0.0433, 0.3845, 0.8724], ["Be", 0.4913, 0.236, 0.7415], ["O", 0.5792, 0.7093, 0.7907], ["O", 0.7757, 0.7978, 0.8671], ["O", 0.6437, 0.6298, 0.914], ["O", 0.0214, 0.8564, 0.729], ["Zr", 0.8215, 0.4741, 0.7042], ["Zr", 0.5128, 0.804, 0.7057], ["O", 0.8271, 0.2992, 0.7253], ["O", 0.3202, 0.1783, 0.6738], ["O", 0.7722, 0.6055, 0.7332], ["O", 0.9263, 0.5116, 0.913], ["Be", 0.1967, 0.9364, 0.8954], ["O", 0.8543, 0.8191, 0.779], ["O", 0.1611, 0.8116, 0.7799], ["O", 0.553, 0.2681, 0.896], ["O", 0.5017, 0.7382, 0.8934], ["O", 0.1635, 0.8301, 0.9644], ["O", 0.0445, 0.7931, 0.9064], ["O", 0.4988, 0.0072, 0.9622], ["O", 0.0066, 0.3247, 0.9171], ["Be", 0.0513, 0.1583, 0.7426], ["O", 0.1772, 0.8468, 0.6744], ["O", 0.5714, 0.9802, 0.8597], ["O", 0.3154, 0.4174, 0.8984], ["O", 0.1304, 0.4006, 0.7344], ["O", 0.0009, 0.5117, 0.6746], ["Be", 0.6804, 0.3765, 0.7932], ["O", 0.5107, 0.5457, 0.9629], ["Zr", 0.3784, 0.8218, 0.8733], ["Zr", 0.8424, 0.6402, 0.9066], ["Be", 0.198, 0.1582, 0.8684], ["O", 0.7737, 0.9495, 0.8202], ["O", 0.207, 0.0901, 0.9004], ["Be", 0.5219, 0.0559, 0.7064], ["O", 0.4911, 0.9775, 0.6746], ["O", 0.4886, 0.4925, 0.6727], ["O", 0.5366, 0.5568, 0.8555], ["O", 0.2242, 0.897, 0.86], ["O", 0.6391, 0.3054, 0.9602], ["O", 0.5012, 0.3748, 0.7297], ["O", 0.8784, 0.0231, 0.9115], ["Be", 0.6159, 0.6921, 0.8822], ["Zr", 0.5737, 0.372, 0.8589], ["O", 0.184, 0.168, 0.7256], ["Zr", 0.9435, 0.6885, 0.7684], ["Zr", 0.2187, 0.2705, 0.8069], ["O", 0.8596, 0.2068, 0.8533], ["O", 0.6422, 0.2832, 0.8269]]}, "definitions": "The barrier for holes is the channel's valence edge less the insulator's, and that for electrons is the insulator's conduction edge less the channel's. By our own rule, the glass's valence edge passes over one filled level for every 20 anions, which in oxides usually puts it 0.2 to 0.7 eV under the highest, and with nitrogen can put it further. Its conduction edge passes over up to as many empty levels that are spread over fewer than ten atoms.", "run_times": ["r²SCAN and HSE06 on the channel's crystal (8 atoms): 8 s on 16 vCPUs (Intel Xeon).", "melt, quench and vibrations of the glass with PET-MAD, 6 runs (112 atoms): 928 to 2,908 s each on 4 vCPUs (AMD EPYC, Intel Xeon).", "r²SCAN relaxation of the glass in the DFT code, 6 runs (112 atoms): 123 to 518 s each on 16 vCPUs (AMD EPYC, Intel Xeon).", "levels of the glass in the DFT code, once with HSE06 and twice with dielectric-dependent PBE0, 6 runs (112 atoms): 286 to 449 s each on 16 vCPUs (AMD EPYC, Intel Xeon).", "melt and quench of the insulator on the channel with PET-MAD, 10 runs (284 atoms): 678 to 1,928 s each on 16 vCPUs (Intel Xeon).", "r²SCAN relaxation of the stack in the DFT code, 10 runs (380 atoms): 166 to 550 s each on 16 vCPUs (AMD EPYC, Intel Xeon)."]}